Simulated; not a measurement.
{"formula": "MgTi3S6", "space_group": "P-3m1", "property": "band gap", "method": {"name": "HSE06, without phonons or spin–orbit coupling", "program": "dft", "known_error": "In our tests on 44 magnetic insulators of 3d metals, HSE06 missed the measured gap, mostly an edge of absorption, by 0.7 eV on average, and was usually too wide."}, "notes": ["The least direct gap is taken within one spin.", "HSE06's band edges were sought on its k-mesh, at points where the ground state's bands lie at or near their edges, and where its own levels pointed to a narrower gap. So a place that symmetry doesn't fix is usually taken from those bands, and is only rough.", "HSE06 can hold up moments and open a false gap in a compound that is really a metal, as many with one d electron or a mixed valence are.", "Coordinates of k are in the reciprocal axes of the conventional cell.", "The remaining notes are on the crystal's structure and ground state.", "Without a U, r²SCAN+rVV10 can turn an insulating sulfide or selenide with moments into a metal, as r²SCAN did GaV₄S₈ in our tests, though most such metals had no gap in HSE06 either.", "r²SCAN+rVV10 can give a metal moments that are too large, or that the real one lacks, and can choose the wrong order."], "caution": "Some of these results are doubtful; see the notes after them.", "structure": {"cell": {"a": 3.482, "c": 17.579}, "sites": [["Mg", "1a", 0, 0, 0], ["Ti", "1b", 0, 0, 0.5], ["Ti", "2c", 0, 0, 0.182], ["S", "2d", "1/3", "2/3", 0.0886], ["S", "2d", "1/3", "2/3", 0.4215], ["S", "2d", "1/3", "2/3", 0.7454]], "relaxed_in": "r²SCAN+rVV10", "starting_structure": "a calculated one from the Materials Project"}, "values": {"band_gap_eV": 0.68, "gap_type": "between opposite spins", "valence_top_at": "near k = (0.33, 0.25, 0.33)", "conduction_bottom_at": "M", "least_direct_gap_eV": 1.0, "least_direct_gap_at": "M", "sizes_of_the_largest_moments_within_atomic_spheres_μB": {"Ti": 0.75}}, "ground_state": {"method": "r²SCAN+rVV10", "program": "dft", "energy_above_hull_meV_per_atom": 99, "band_gap_eV": 0.0, "magnetic_order": "ferromagnetic", "kind_of_order_is_decided_in_this_method": false}, "notes_on_the_results": {"notes": ["The valence top is in the majority spin, and the conduction bottom in the other.", "HSE06's state is the lower of two that were found with the d or f orbitals filled differently, by 35 meV per atom.", "The structure was relaxed as a metal's, since r²SCAN+rVV10 leaves it no gap.", "The remaining notes are on the crystal's structure and ground state.", "The crystal's relaxation began in space group P3m1 with 10 atoms in the primitive cell, and ended within 0.03 Å of the higher symmetry of space group P-3m1.", "Learned potentials relaxed some other structures of this formula and put them higher, and DFT didn't calculate them, so one may still be lower.", "The magnetic order is undecided, since the lowest states are too close to rank with confidence."]}, "run_times": {"this_property": ["HSE06 single point with band energies (10 atoms, 144 k-points, bands at 11 k-points, spin-polarised): 7.7 min on 16 vCPUs (AMD EPYC).", "PBEsol+U single point, 2 runs (10 atoms, 25 k-points, spin-polarised): 5 to 6 s each on 4 vCPUs.", "PBEsol+U search for the lowest filling of the orbitals (10 atoms, 25 k-points, spin-polarised, light settings): 83 s on 4 vCPUs (Intel Xeon).", "HSE06 single point with band energies, 2 runs (10 atoms, 144 k-points, spin-polarised): 71 s (bands at 7 k-points) and 76 s (bands at 11 k-points) on 32 vCPUs (AMD EPYC).", "Together these used 3.5 vCPU-hours."]}}